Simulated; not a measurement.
{"property": "adsorption energy", "adsorbate": "AlMe2Cl", "adsorbate_name": "chlorodimethylaluminium", "adsorbate_formula": "C2H6AlCl", "surface": "bare β-Mo₂N(001)", "series": ["Adsorption of the methylaluminium chlorides on bare β-Mo₂N(001), changing the number of Cl", "Adsorption of compounds of Al on bare β-Mo₂N(001), changing the ligands", "Adsorption of AlMe2Cl on the bare (100) faces of cubic nitrides and carbides, changing the compound"], "definition": "The energy of the slab with one adsorbate, less those of the relaxed clean slab and the free adsorbate, so that a negative one means binding. It has no zero-point, thermal or spin–orbit term.", "method": "Plane-wave PAW DFT, with a dipole correction and Gaussian smearing of 0.2 eV, extrapolated to none. r²SCAN+rVV10 relaxed the slabs at a cutoff of 570 eV with a shifted 2×2 mesh, and their energies are single points with a Γ-centred 3×3 mesh. rev-vdW-DF2 and vdW-DF2 each relaxed the lowest structure and its references again, with no search of its own (so a looser form may be lower in it) and with the slab scaled to its own lattice, at 510 eV (570 for vdW-DF2). The free adsorbate is in a box, at Γ with 0.01 eV of smearing, relaxed from a conformer that the learned potential OrbMol chose. The DFT code's cutoffs are the middle of a smooth edge, and its single points have its search for lower electronic states. The slab's runs have no spin, though r²SCAN+rVV10 would lower the clean one's free energy at this smearing by 0.04 eV by making it magnetic, which is probably an artefact.", "slab": "The slab was cut from the bulk crystal, with 4 atomic layers. The lowest 2 are held at the bulk's places. The best arrangements from annealing with the learned potential PET-MAD-S were at most 0.01 eV lower in DFT. Its cell has 64 Mo and 32 N, and one adsorbate on one side, which is 0.69 per nm².", "search": "The learned potential PET-MAD with D3 and another learned potential proposed poses from 240 starts and 48 further moves. DFT took a few steps in 10 trials, and went on to relax 4. The search was for the whole molecule, and didn't look for its reactions, whose products may lie much lower. Starts were put in contact, so a barrier may lie between the gas and a structure here.", "known_errors": "Against 5 measured energies of small molecules on RuO₂, IrO₂ and TiN, r²SCAN+rVV10 failed our check. It missed them by 0.47 eV on average (41% of their mean), mostly binding too strongly. The other methods' errors in the energies were 31% in rev-vdW-DF2, 17% in vdW-DF2 and 36% in RPBE. None of those adsorbates had Al or Cl. Against the RPA on its own structures, on Cu, Ru, Mo and TiN, r²SCAN+rVV10 bound molecules more strongly by 0.42 eV on average (44%, in 38 cases), and atoms and radicals by 0.45 eV (12%, in 17). rev-vdW-DF2 did so by 21% and 13%. In 70 random cases, two searches that were at least as thorough as this one differed by over 0.05 eV in five (by up to 1.2 eV, or about 50%), and in a sixth only one of them found a minimum with the molecule whole. So a lower structure is missed in a few per cent or more. In 25 cases, 1.3 to 2 times the area moved the energy by 0.02 eV on average (1%), and 0.19 at most. On ten metallic faces two more held layers moved CO's and O's energies by 0.06 eV on average (2%), and by 0.13 at most.", "notes": ["The energies count from a single molecule, but its vapour can be largely dimers or larger clusters, from which it would bind less strongly.", "The energies here count from a higher, metastable form."], "adsorption_energy_eV": {"r²SCAN+rVV10": -2.77, "rev-vdW-DF2": -2.41, "vdW-DF2": -1.47}, "agreement": "The 3 functionals agree on the sign. They span 1.30 eV, or 47% of r²SCAN+rVV10's value.", "the_same_from_half_of_[AlMe2Cl]2_eV": {"r²SCAN+rVV10": -2.05, "rev-vdW-DF2": -1.77, "vdW-DF2": -0.94}, "log10_of_the_desorption_rate_per_s": {"about": "Only an estimate, which takes the binding energy for the barrier. Its prefactor of 1e16 per second is assumed, and could be off by two or three powers of ten. Each 0.1 eV of error in the energy is about another, and r²SCAN+rVV10 mostly binds too strongly, so the true rate is probably higher, and may lie outside the range. A reaction may come first.", "150 °C": {"r²SCAN+rVV10": -17, "range_over_the_functionals": [-17, -2]}, "300 °C": {"r²SCAN+rVV10": -8, "range_over_the_functionals": [-8, 3]}}, "in_r²SCAN+rVV10": {"geometry": {"about": "A bond here is a distance within 0.4 Å of the sum of two covalent radii, or 0.3 Å with H.", "binding": "Its Al is bonded to 4 Mo of the surface; its Cl is bonded to 1 Mo of the surface; 2 of its C are each bonded to 1 Mo of the surface.", "bonds_to_the_surface": {"adsorbate Al (which had bonds to 2 C and 1 Cl) to surface Mo (which had 2 N among its neighbours)": {"ang": [2.7, 3.12], "bond_index_ICOBI": [0.26, 0.13]}, "adsorbate Cl (which had bonds to 1 Al) to surface Mo (which had 2 N among its neighbours)": {"ang": [2.54], "bond_index_ICOBI": [0.33]}, "adsorbate Al (which had bonds to 2 C and 1 Cl) to surface Mo (which had 3 N among its neighbours)": {"ang": [2.74, 2.74], "bond_index_ICOBI": [0.24, 0.23]}, "adsorbate C (which had bonds to 1 Al and 3 H) to surface Mo (which had 3 N among its neighbours)": {"ang": [2.62, 2.62], "bond_index_ICOBI": [0.17, 0.17]}}, "height_of_its_lowest_Al_over_the_outermost_Mo_and_N_ang": 1.71, "its_most_changed_bonds_free_and_adsorbed_ang": {"Al–Cl": [[2.112, 2.311]], "Al–C": [[1.937, 2.005], [1.937, 2.005]], "C–H": [[1.093, 1.114], [1.094, 1.114], [1.091, 1.093], [1.091, 1.093]]}, "angles_free_and_adsorbed_deg": {"at its bonded Al": [[116.4, 116.5, 127.1], [100.4, 100.4, 120.8]]}, "largest_move_in_the_slab_but_for_H_ang": {"N": 0.13}, "shortest_distance_to_its_periodic_images_ang": 8.11}, "parts_of_the_energy_eV": {"straining_the_slab": 0.35, "straining_the_adsorbate": 1.17, "joining_the_two_in_those_shapes": -4.29}, "rVV10's_term_within_the_whole_eV": -0.58, "bader_charges_e": {"net_on_the_adsorbate's_atoms": -0.21, "at_its_closest_bonds_before_and_after": {"adsorbate Cl (which had bonds to 1 Al)": [-0.85, -0.78], "adsorbate C (which had bonds to 1 Al and 3 H)": [-0.77, -0.77], "surface Mo (which had 3 N among its neighbours)": [0.94, 0.87], "adsorbate Al (which had bonds to 2 C and 1 Cl)": [2.36, 2.08]}}, "dipole_of_the_free_adsorbate_debye": 2.09, "work_function_clean_and_covered_eV": [3.79, 3.72], "d_band_centre_of_the_clean_site_from_the_fermi_level_eV": {"Mo": -0.34}, "other_relaxed_structures": [{"binding": "Its Al is bonded to 4 Mo of the surface; its Cl is bonded to 1 Mo of the surface; 2 of its C are each bonded to 1 Mo of the surface.", "closest_bonds": ["adsorbate Al (which had bonds to 2 C and 1 Cl) to surface Mo (which had 2 N among its neighbours), 2.57 Å", "adsorbate Al (which had bonds to 2 C and 1 Cl) to surface Mo (which had 3 N among its neighbours), 2.72 Å"], "energy_from_the_same_zero_eV": -2.73}, {"binding": "Its Al is bonded to 1 N of the surface; its Cl is bonded to 1 Mo of the surface; 1 of its C is bonded to 1 Mo of the surface.", "closest_bonds": ["adsorbate Al (which had bonds to 2 C and 1 Cl) to surface N (which had bonds to 5 Mo), 1.90 Å", "adsorbate Cl (which had bonds to 1 Al) to surface Mo (which had 3 N among its neighbours), 2.68 Å"], "energy_from_the_same_zero_eV": -2.46}], "structure": {"about": "In Å, from the slab's nearest atom, with z along the outward normal.", "cell_ang": [[12.014, 0.0, 0.0], [0.0, 12.014, 0.0], [0.0, 0.0, 27.0]], "adsorbate": ["Al -1.21 1.69 1.79", "C -2.87 2.50 2.59", "H -3.56 3.22 2.09", "H -2.48 3.08 3.42", "H -3.53 1.71 2.95", "C -0.40 0.03 2.59", "H -1.19 -0.63 2.95", "H 0.19 0.42 3.42", "H 0.32 -0.65 2.08", "Cl 0.36 3.26 2.41"], "nearest_atoms_of_the_slab": ["Mo 0.00 0.00 0.00", "Mo -2.90 2.90 0.00", "Mo 0.14 3.04 -0.11", "N -1.45 -1.58 0.18", "N -4.48 1.45 0.18", "Mo -2.95 -0.05 -0.15", "N -1.43 4.55 0.13", "N 1.65 1.47 0.13", "Mo -5.93 2.98 -0.16", "Mo 0.08 -3.03 -0.16", "Mo -1.42 1.48 -1.82", "Mo 3.10 -0.01 -0.16", "Mo -2.91 6.00 -0.16", "Mo 0.12 6.05 -0.07", "Mo 3.15 3.02 -0.07"]}}, "as_the_other_functionals_relaxed_it": {"rev-vdW-DF2": {"lattice_longer_by_percent": 0.3, "bond_from_its_Al_to_Mo_ang": 2.71}, "vdW-DF2": {"lattice_longer_by_percent": 2.9, "binding": "Its Al is bonded to 3 Mo of the surface; its Cl is bonded to 1 Mo of the surface.", "bond_from_its_Al_to_Mo_ang": 2.83}}, "orbital_levels_from_the_vacuum_eV": {"about": "An empty level within 1.2 eV of the vacuum is left out.", "r²SCAN+rVV10": {"free_adsorbate": {"highest_filled": -6.88}}}, "runs_below": "They are those on the slab with its adsorbate, and any that ran out of memory. The references' had like inputs, and are left out with their warnings. The first steps were stopped after six on purpose, which the DFT code can call a failure.", "run_times": ["relaxations with a learned potential, and not DFT (106 atoms): 28 s on one shared H100.", "search for poses with the learned potential PET-MAD-S 1.6.0 and D3 (106 atoms): 1,741 s on 16 vCPUs (AMD EPYC).", "r²SCAN+rVV10 first steps from several poses in the DFT code, 3 runs (106 atoms): 821 to 1,638 s each on 8 vCPUs (AMD EPYC).", "r²SCAN+rVV10 relaxation, 4 runs (106 atoms): 424 to 855 s each on 8 vCPUs (AMD EPYC, Intel Xeon).", "r²SCAN+rVV10 single point, 3 runs (106 atoms): 275 to 694 s each on 16 vCPUs (AMD EPYC, Intel Xeon).", "rev-vdW-DF2 relaxation (106 atoms): 502 s on 8 vCPUs (Intel Xeon).", "rev-vdW-DF2 single point (106 atoms): 118 s on 16 vCPUs (AMD EPYC).", "vdW-DF2 relaxation (106 atoms): 796 s on 8 vCPUs (Intel Xeon).", "vdW-DF2 single point (106 atoms): 191 s on 16 vCPUs (AMD EPYC).", "run in the DFT code that needed more memory: 62 s on 8 vCPUs (AMD EPYC)."]}